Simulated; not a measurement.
{"formula": "HfRhSb", "space_group": "F-43m", "property": "Raman spectrum", "method": {"name": "harmonic modes at Γ, from force constants, Born charges and Raman tensors by perturbation theory in r²SCAN, with Placzek's formula for a powder's areas at 532 nm and 300 K, off resonance", "program": "The DFT code, with our own scripts for the modes, their symmetries and their areas", "known_error": "In our tests on 40 insulators, half of 110 measured Raman lines were met within 1.4%, and nine in ten within 7%; the line of largest area was the one that is measured strongest in 8 of 10 crystals (whose spectra we took from memory), and no efficiency was set against a measured one."}, "notes": ["Strongest means of largest area. Widths aren't calculated, and a narrow line may stand taller.", "Only a few kinds of bond are examined in naming a mode's motion, so it may also stretch others.", "Stability away from Γ wasn't calculated.", "The values leave out spin–orbit coupling.", "The remaining notes are on the crystal's structure and ground state.", "The gap in r²SCAN is typically 20 to 30% too narrow, by our tests."], "caution": "Some of these results are doubtful; see the notes after them.", "values": {"lines_allowed_by_symmetry": 2, "strongest_line_cm-1": 202, "strongest_line_percent_of_area": 56, "strongest_line_efficiency_1e-9_per_cm_per_sr": 3400, "total_efficiency_1e-9_per_cm_per_sr": 6000, "lines": [{"frequency_cm-1": 161, "symmetry": "T2", "area_percent_of_strongest": 80, "kinetic_energy_and_motion": "Hf 51%, Sb 45%"}, {"frequency_cm-1": 202, "symmetry": "T2", "area_percent_of_strongest": 100, "kinetic_energy_and_motion": "Rh 70%, Sb 25%; stretches Rh–Sb"}], "optical_modes_by_where_symmetry_allows_them": {"Raman and infrared": "2T2"}, "mean_electronic_permittivity": 14.57}, "structure": {"cell": {"a": 6.265}, "sites": [["Hf", "4a", 0, 0, 0], ["Rh", "4c", 0.25, 0.25, 0.25], ["Sb", "4b", 0.5, 0.5, 0.5]], "relaxed_in": "r²SCAN", "starting_structure": "a calculated one from the Open Quantum Materials Database"}, "ground_state": {"method": "r²SCAN", "program": "dft", "energy_above_hull_meV_per_atom": 0, "magnetic_order": "none"}, "notes_on_the_results": {"notes": ["The line at 161 cm⁻¹ is 80% as strong as the strongest, so the calculation's error could make them change places.", "With a least direct gap of only 1.93 eV in r²SCAN, the Raman strengths are rough, and in our test a gap of 1.2 eV gave ZnO the wrong strongest line. They grow fast as a gap narrows, so any error in the gap shows in them, and a laser of 2.33 eV that is near the real gap, or above it, gives other strengths, by resonance.", "Polar modes are given at their transverse frequencies, with only the Raman area that is scattered within about 15 cm⁻¹ of those. Their longitudinal and oblique waves scatter at other frequencies, up to 236 cm⁻¹, and are left out of the lines, the total and the shares.", "The remaining notes are on the crystal's structure and ground state.", "Learned potentials relaxed some other structures of this formula and put them higher, and DFT didn't calculate them, so one may still be lower."]}, "run_times": {"this_property": ["r²SCAN DFPT Γ-point phonons, permittivity and Born charges with their ground state (3 atoms, 6×6×6 k-mesh, further k-points of its own for the field's response): 11 s on 4 vCPUs (AMD EPYC).", "r²SCAN DFPT Raman tensors and χ⁽²⁾ with their ground state (3 atoms, 5×5×5 k-mesh, 8×8×8 k-mesh for the density and further k-points of its own for the field's response): 61 s on 16 vCPUs (AMD EPYC).", "Together these used 17 vCPU-minutes."]}}